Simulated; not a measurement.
{"material": "amorphous Ta₆₁Ti₃₉ oxide", "family": "amorphous high-κ oxides", "design": {"base": "Ta", "second": "Ti", "second_percent": 39, "third": null, "third_percent": 0, "fourth": null, "fourth_percent": 0, "nitrogen": 0}, "nominal_atomic_percent": {"O": 69.74, "Ta": 18.46, "Ti": 11.8}, "method": "One cell of this glass, which learned potentials quenched from the melt and DFT then relaxed. One cell's values scatter about the glass's. Springs kept the hot anions from pairing. So fast a quench leaves more disorder than a real glass has, and the composition may really crystallise or unmix. VASP then calculated the cells in r²SCAN+rVV10 at one k-point, without spin. A cell counts as relaxed if no force is over 0.15 eV/Å. A learned potential proposes how the ions follow a strain or a field, and directions in which it slides are pinned. That can leave one cell's modulus a fifth too high. The moduli are Voigt's averages, an upper bound. Neighbours are counted within 1.32 times the cation's usual distance to its three nearest anions, and their means are over the cations. The mean bond length averages each kind of bond's median. The formation energy is from the elements' crystals and molecules, whose runs had their own cutoff and k-meshes, with no correction. The electrons' responses are plain r²SCAN's. The spectrum is of independent electrons on a finer mesh, with the empty bands raised by HSE06's shift. Tauc's line is fitted where α is 30,000 to 200,000 per cm, and no gap is given where it ends well below the cells' lowest transitions. The index is at 633 nm, from ε∞ in a finite field, with that spectrum's dispersion.", "check_against_measurements": {"summary": "Against measurements on dense films and bulk glasses of oxides and oxynitrides, this method's mean error, and its root-mean-square error in a change, were: density 1% low and 5% (45 cases); Young's modulus 18% low and 21% (29 cases); index 1% high and 3% (34 cases); dielectric constant κ 3% low and 37% (76 cases); Tauc gap 13% low and 23% (31 cases, and 1 with no value). Over amorphous materials of all sorts, they were 1% high and 2% for 50 bond lengths, and 1% high and 13% for 53 coordination numbers. No formation energy or thermal conductivity was compared.", "properties": {"density": {"bar": "met", "least_change_taken_as_resolved": "12%"}, "Young's modulus": {"bar": "missed, with an error in a change of 21% (23% among films), against a bar of 11% and 64% for predicting no change", "least_change_taken_as_resolved": "26%"}, "refractive index": {"bar": "missed, with an error in a change of 4.1% among films, against a bar of 3.5% and 19% for predicting no change", "least_change_taken_as_resolved": "7%"}, "dielectric constant κ": {"bar": "missed, with an error in a change of 37% (45% among films), against a bar of 15% and 90% for predicting no change", "least_change_taken_as_resolved": "57%"}, "Tauc gap": {"bar": "missed, with an error in a change of 23%, against a bar of 9% and 39% for predicting no change", "least_change_taken_as_resolved": "26%"}, "mean bond length": {"bar": "missed, with an error in a change of 2.7% among films, against a bar of 2% and 22% for predicting no change", "least_change_taken_as_resolved": "4%"}, "mean coordination number": {"bar": "missed, with an error in a change of 13% (15% among films), against a bar of 10% and 69% for predicting no change", "least_change_taken_as_resolved": "17%"}}}, "atoms_in_the_cell": {"O": 67, "Ta": 18, "Ti": 11}, "density_g_per_cm3": 6.342, "youngs_modulus_gpa": 94.82, "mean_coordination": 5.483, "mean_bond_length_angstrom": 1.932, "formation_energy_ev_per_atom": -3.12, "bulk_modulus_gpa": 75.895, "shear_modulus_gpa": 36.702, "failures": [], "structure_from_the_learned_potential": {"cubic_cell_side_angstrom": 10.846, "positions_angstrom": {"O": [[6.161, 10.074, 9.903], [0.935, 10.294, 9.477], [3.6, 10.81, 8.814], [1.212, 7.453, 6.098], [10.823, 9.223, 4.492], [4.393, 9.681, 2.275], [4.155, 6.978, 1.508], [7.094, 2.234, 4.762], [4.398, 2.648, 9.499], [4.953, 1.443, 3.096], [8.997, 2.405, 6.611], [2.889, 2.137, 7.51], [7.034, 3.398, 1.11], [9.85, 8.831, 0.122], [6.977, 5.339, 10.351], [0.913, 5.316, 9.961], [8.966, 4.32, 5.037], [8.905, 7.224, 5.202], [6.004, 6.573, 6.673], [4.407, 1.065, 5.522], [4.95, 3.511, 6.208], [7.432, 7.995, 8.692], [5.538, 4.514, 8.622], [9.764, 0.904, 0.095], [5.557, 6.701, 3.662], [3.437, 6.448, 5.307], [4.582, 0.703, 0.546], [4.095, 9.052, 10.804], [5.087, 8.971, 7.592], [5.751, 0.504, 7.719], [1.855, 10.33, 1.312], [10.199, 3.563, 8.759], [4.939, 6.938, 9.281], [8.108, 5.27, 7.823], [0.406, 5.536, 3.966], [6.962, 8.385, 1.211], [8.422, 5.138, 2.557], [0.354, 1.268, 7.529], [2.13, 3.956, 4.941], [0.522, 4.025, 1.436], [10.166, 9.634, 6.885], [0.09, 5.16, 6.686], [2.743, 5.023, 7.456], [2.452, 8.062, 8.44], [1.524, 7.764, 0.361], [9.297, 3.387, 0.202], [4.691, 4.391, 0.83], [9.474, 7.438, 2.582], [2.457, 2.349, 2.29], [6.769, 1.918, 10.119], [5.187, 4.015, 3.635], [2.203, 10.241, 6.852], [10.289, 10.198, 2.152], [1.456, 2.225, 9.996], [2.049, 8.323, 3.08], [8.114, 9.479, 3.595], [10.72, 7.626, 8.522], [2.371, 0.148, 3.758], [8.638, 1.942, 2.625], [7.492, 9.475, 6.302], [8.44, 0.139, 8.43], [9.303, 0.494, 5.162], [10.819, 2.682, 3.946], [9.399, 6.183, 0.065], [2.732, 5.102, 2.746], [4.456, 9.184, 5.242], [7.381, 0.008, 1.251]], "Ta": [[8.986, 2.271, 4.465], [9.446, 4.175, 7.21], [4.008, 3.654, 7.733], [1.775, 5.527, 5.872], [9.077, 9.146, 5.194], [4.508, 5.308, 2.48], [6.572, 6.311, 8.533], [1.369, 3.672, 3.068], [6.996, 9.819, 8.105], [4.997, 7.362, 5.286], [1.836, 0.95, 8.644], [3.503, 0.72, 2.291], [2.984, 8.374, 1.438], [8.705, 8.939, 1.852], [9.44, 5.899, 3.942], [0.083, 7.012, 10.218], [8.146, 1.724, 0.795], [4.099, 10.52, 6.636]], "Ti": [[5.162, 0.933, 9.635], [5.777, 9.758, 0.911], [1.075, 9.856, 3.213], [0.086, 10.362, 0.292], [5.833, 3.728, 10.445], [0.308, 3.652, 10.421], [1.034, 8.65, 7.341], [5.366, 2.473, 4.639], [4.032, 8.485, 9.06], [8.318, 4.846, 0.753], [9.623, 0.597, 7.101]]}}, "structure_relaxed_by_dft": {"cubic_cell_side_angstrom": 10.833, "positions_angstrom": {"O": [[6.098, 10.014, 9.855], [0.933, 10.246, 9.458], [3.584, 10.74, 8.82], [1.169, 7.455, 6.081], [10.807, 9.249, 4.509], [4.398, 9.682, 2.273], [4.211, 7.014, 1.496], [7.091, 2.254, 4.746], [4.392, 2.637, 9.51], [4.972, 1.489, 3.055], [8.976, 2.397, 6.606], [2.958, 2.042, 7.493], [7.042, 3.365, 1.114], [9.831, 8.776, 0.112], [7.004, 5.314, 10.353], [1.047, 5.301, 9.889], [8.97, 4.308, 5.044], [8.887, 7.222, 5.184], [6.009, 6.569, 6.718], [4.385, 1.112, 5.47], [4.973, 3.51, 6.23], [7.444, 7.996, 8.683], [5.489, 4.537, 8.658], [9.751, 0.832, 0.086], [5.513, 6.766, 3.738], [3.451, 6.519, 5.445], [4.56, 0.697, 0.531], [4.045, 9.049, 10.789], [5.044, 8.952, 7.493], [5.706, 0.506, 7.697], [1.878, 10.31, 1.315], [10.175, 3.599, 8.771], [4.948, 7.0, 9.3], [8.092, 5.273, 7.821], [0.421, 5.552, 3.963], [6.928, 8.312, 1.183], [8.447, 5.049, 2.562], [0.333, 1.309, 7.538], [2.157, 3.974, 4.92], [0.547, 4.08, 1.413], [10.121, 9.626, 6.882], [0.1, 5.139, 6.677], [2.7, 4.965, 7.465], [2.418, 8.039, 8.444], [1.518, 7.743, 0.394], [9.311, 3.302, 0.225], [4.71, 4.411, 0.859], [9.419, 7.388, 2.553], [2.464, 2.371, 2.268], [6.757, 1.886, 10.105], [5.207, 4.067, 3.654], [2.139, 10.267, 6.875], [10.295, 10.129, 2.142], [1.448, 2.224, 9.972], [2.053, 8.319, 3.114], [8.106, 9.459, 3.555], [10.679, 7.595, 8.486], [2.376, 0.181, 3.748], [8.622, 1.862, 2.621], [7.427, 9.442, 6.245], [8.383, 0.135, 8.401], [9.271, 0.489, 5.168], [10.807, 2.705, 3.905], [9.497, 6.06, 0.04], [2.754, 5.158, 2.752], [4.359, 9.258, 5.204], [7.383, 10.762, 1.202]], "Ta": [[8.98, 2.274, 4.455], [9.422, 4.175, 7.193], [4.002, 3.628, 7.737], [1.785, 5.538, 5.873], [9.044, 9.143, 5.166], [4.536, 5.372, 2.504], [6.561, 6.301, 8.558], [1.385, 3.707, 3.051], [6.962, 9.773, 8.065], [5.002, 7.46, 5.375], [1.815, 0.916, 8.629], [3.515, 0.743, 2.27], [2.98, 8.374, 1.46], [8.675, 8.9, 1.799], [9.435, 5.892, 3.931], [0.148, 6.956, 10.167], [8.141, 1.689, 0.783], [4.047, 10.572, 6.607]], "Ti": [[5.148, 0.922, 9.606], [5.764, 9.696, 0.893], [1.087, 9.853, 3.239], [0.096, 10.304, 0.306], [5.816, 3.719, 10.457], [0.334, 3.677, 10.39], [0.993, 8.642, 7.333], [5.364, 2.508, 4.623], [4.0, 8.519, 9.034], [8.348, 4.789, 0.758], [9.599, 0.604, 7.103]]}}, "run_times": ["melt and quench on the learned potential PET-MAD-S 1.6, 6 runs (96 to 99 atoms): 4,000 to 5,630 s each on 4 vCPUs (Intel Xeon).", "r²SCAN+rVV10 relaxation in VASP, 6 runs (96 to 99 atoms): 530 to 2,783 s each on 16 vCPUs (AMD EPYC).", "r²SCAN response to a field in VASP, 4 runs (96 to 99 atoms): 1,227 to 3,271 s each on 16 vCPUs (AMD EPYC, Intel Xeon).", "r²SCAN+rVV10 force constants in VASP, 4 runs (96 to 99 atoms): 537 to 1,037 s each on 16 vCPUs (AMD EPYC, Intel Xeon).", "r²SCAN+rVV10 elastic constants in VASP, 6 runs (96 to 99 atoms): 949 to 2,565 s each on 16 vCPUs (AMD EPYC, Intel Xeon).", "HSE06 levels in VASP, 4 runs (96 to 99 atoms): 167 to 319 s each on 16 vCPUs (AMD EPYC, Intel Xeon).", "r²SCAN optical spectrum in VASP, 4 runs (96 to 99 atoms): 549 to 1,067 s each on 16 vCPUs (AMD EPYC)."]}